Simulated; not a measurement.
{"formula": "NbRhIrCu", "space_group": "F-43m", "property": "optical response and colour of a metal", "method": {"name": "r²SCAN", "program": "dft", "known_error": "In our tests on 21 metals, its reflectance near 633 nm missed the measured one by 4 percentage points in the median, but by 19 to 28 in copper, TiN and AuAl₂, and in an earlier test by 38 in VN."}, "notes": ["The spectrum is that of independent particles, without local fields or spin–orbit coupling. The free electrons' damping isn't calculated, but taken as 0.1 eV. The transitions between bands are smeared by 0.1 eV, and their lifetimes, which would smooth peaks and dips, are left out.", "A reflectance is a flat surface's at normal incidence, and the colour is that of its mirror reflection in daylight. They and ε are means over polarisations. The film is free-standing and has that mean ε, and the sunlight is AM1.5G. The sphere is far smaller than the wavelength, and a value for a range is a mean over photon energy. The dip is the lowest clear local minimum from 390 to 750 nm, and its place is only rough.", "r²SCAN puts the filled d bands of Cu too high, so any transitions from them begin too low, in a true metal by some tenths of an eV.", "The lowest plasmon is taken as the first energy at which ε₁ rises through zero with an ε₂ under 2, or under 5 if that zero is sharp. The strongest peak of energy loss can lie far higher. Over 8 eV ε₁ often grazes zero, so the plasmon can be many eV wide, and another zero could have counted. Its energy hasn't been tested against measurement."], "structure": {"cell": {"a": 6.128}, "sites": [["Nb", "4a", 0, 0, 0], ["Rh", "4c", 0.25, 0.25, 0.25], ["Ir", "4d", 0.75, 0.75, 0.75], ["Cu", "4b", 0.5, 0.5, 0.5]], "relaxed_in": "r²SCAN", "starting_structure": "a calculated one from the Alexandria database"}, "values": {"unscreened_plasma_energy_of_free_electrons_eV": 2.9, "lowest_plasmon_eV": 14.25, "interband_onset_eV": null, "reflectance_percent": {"450 nm": 61, "550 nm": 53, "633 nm": 55, "650 nm": 55}, "permittivity_at_633_nm": {"ε1": 9.5, "ε2": 28}, "dip_in_reflectance": {"wavelength_nm": 700, "reflectance_percent": 52}, "interband_ε2": {"0.5 eV": 61, "0.75 eV": 53, "1 eV": 49, "1.25 eV": 42, "1.5 eV": 43, "2 eV": 28, "3 eV": 25, "5 eV": 10}, "colour_CIELAB": {"L*": 79, "a*": 2, "b*": -6, "C*": 6}, "sunlight_absorbed_by_an_opaque_piece_percent": 40, "daylight_through_a_10_nm_film_percent": 16, "absorption_of_a_small_sphere_in_water_um2_per_um3": {"400 to 700 nm": 7.9, "700 to 1350 nm": 3.6}, "mean_interband_ε2_from_800_to_2500_nm": 49}, "ground_state": {"method": "r²SCAN", "program": "dft", "energy_above_hull_meV_per_atom": 54, "magnetic_order": "none"}, "notes_on_the_results": {"notes": ["The mean ε₁ first rises through zero at 0.33 eV, but with an ε₂ of 88 that is too damped to count as a plasmon. The lowest zero that is sharp, or has little loss, is the plasmon at 14.25 eV.", "Up to 8 eV, the mean ε₂ of the transitions between bands has local peaks of 35 at 2.7 eV and 36 at 3.5 eV. It is already over 1 at 0.3 eV, the lowest energy that is looked at, so no onset is given. A clear window, in which it stays under 1 just above the plasmon, is looked for only where the plasmon lies under 5 eV.", "Between 0.5 and 5 eV, a small sphere of it in water absorbs with its most prominent peak at 3.19 eV, where its cross-section for each volume is 17 μm² per μm³ and ε is 1.0 + 19i. By 5 eV that cross-section has risen further, to 51. The sphere's plasmon needs ε₁ near −3.5 and a small ε₂."]}, "run_times": {"this_property": ["r²SCAN single point with independent-particle optics (4 atoms, 1,024 k-points, 68 bands, k·p interpolation between the k-points): 21 s on 4 vCPUs (AMD EPYC)."]}}